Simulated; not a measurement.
{"formula": "Ba2GeO4", "space_group": "Pnma", "property": "effective masses", "method": {"name": "r²SCAN without spin–orbit coupling or phonons, as the bare bands' conductivity masses, averaged over each edge's carriers at 300 K", "program": "The DFT code and BoltzTraP2 26.3.1", "known_error": "In our tests against HSE06 with spin–orbit coupling, r²SCAN's mean masses were 8% off for the electrons of 12 semiconductors and 13% off for the holes of nine, which were mostly too light."}, "notes": ["A carrier's mass is the harmonic mean over directions.", "The distance to the next band is the least at one k-point, among the states within 0.1 eV of the edge.", "The remaining notes are on the crystal's structure and ground state.", "The gap in r²SCAN is typically 20 to 30% too narrow, by our tests."], "caution": "The crystal's structure or ground state is in some doubt; see the notes after the results.", "values": {"electron_mass_mₑ": 0.55, "electron_masses_by_direction_mₑ": {"along a": 0.52, "along b": 0.54, "along c": 0.59}, "electron_density_of_states_mass_mₑ": 0.53, "effective_density_of_conduction_states_at_300_K_per_cm3": 9.8e+18, "conduction_bottom_at": "Γ", "distance_to_the_next_conduction_band_eV": 0.56, "hole_mass_mₑ": 2.0, "hole_masses_by_direction_mₑ": {"along b": 0.97, "along c": 3.1, "along a": 7.5}, "hole_density_of_states_mass_mₑ": 2.3, "effective_density_of_valence_states_at_300_K_per_cm3": 9e+19, "valence_top_at": "Γ", "distance_to_the_next_valence_band_eV": 0.0}, "structure": {"cell": {"a": 12.64, "b": 7.823, "c": 5.587}, "sites": [["Ba", "4a", 0, 0, 0], ["Ba", "4c", 0.2154, 0.25, 0.4849], ["Ge", "4c", 0.3997, 0.25, 0.9343], ["O", "4c", 0.0299, 0.25, 0.6899], ["O", "4c", 0.4065, 0.25, 0.2483], ["O", "8d", 0.1647, 0.5687, 0.311]], "relaxed_in": "r²SCAN", "starting_structure": "a calculated one from the Materials Project"}, "ground_state": {"method": "r²SCAN", "program": "dft", "energy_above_hull_meV_per_atom": 72, "magnetic_order": "none"}, "notes_on_the_results": {"notes": ["The remaining notes are on the crystal's structure and ground state.", "The crystal lies 72 meV per atom above another structure of this formula, one from the Materials Project in space group P2_1/c."]}, "run_times": {"this_property": ["r²SCAN single point with band energies, 5 runs (28 atoms, 16 k-points): from 15 s (bands at 28 k-points) to 47 s (bands at 320 k-points) on 16 vCPUs (AMD EPYC), summing to 2.9 min.", "r²SCAN single point with band energies (28 atoms, 16 k-points, bands at 9 k-points): 25 s on 4 vCPUs (AMD EPYC).", "BoltzTraP2, band interpolation and Boltzmann transport (28 atoms, 10 bands, 220 irreducible k-points): 9 s on 4 vCPUs (Intel Xeon).", "Together these used 48 vCPU-minutes."]}}